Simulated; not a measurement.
{"formula": "YB4", "space_group": "P4/mbm", "property": "phonon spectrum", "method": {"name": "harmonic phonons by finite displacements in r²SCAN", "program": "The DFT code for the forces and phonopy 4.13 for the interpolation, with our own scripts for the force constants and sums", "known_error": "In our tests on crystals that r²SCAN makes metals without moments, the entropy at 298 K was typically 2% from the measured one and at worst 13% too low (13 crystals), the highest optical frequency at Γ, without any longitudinal shift, typically 4% and at worst 14% (14), and the zone's boundary wasn't tested."}, "notes": ["The force constants are from frozen waves at 6 distinct wavevectors, on a superlattice that is at least 8 Å across.", "The electrons are smeared by 0.15 eV, which weakens any anomaly that comes from the Fermi surface.", "On a superlattice under 10 Å across the displacements may be off by 5% or more, since it has few of the long waves on which they rest.", "The sums over the modes are given whether or not the crystal survives to each temperature, and leave out anharmonicity, thermal expansion and the electrons' part.", "The k-points can move a metal's low modes far: in our tests a denser mesh raised one by half in one metal, and made a large imaginary one real in another.", "An instability that the Fermi surface causes between the calculated wavevectors could be missed, as could a weak one to a uniform strain.", "The Debye temperature is that of a Debye spectrum with the same mean frequency, and can lie far from the usual one, which rests on the sound waves.", "The dispersion's lines are in the reciprocal axes of the conventional cell, and run from Γ up to the wave that doubles the primitive cell. A point with * is interpolated, which is least sure for the lowest branches, and can make a real mode imaginary. On a superlattice under 10 Å across, a low mode with * can be off by half or more, as one was in our test of HfVGe."], "structure": {"cell": {"a": 7.103, "c": 4.018}, "sites": [["Y", "4g", 0.182, 0.682, 0], ["B", "4e", 0, 0, 0.2032], ["B", "4h", 0.4127, 0.9127, 0.5], ["B", "8j", 0.0385, 0.1757, 0.5]], "relaxed_in": "r²SCAN", "starting_structure": "a calculated one from the Materials Project"}, "values": {"has_imaginary_modes": false, "highest_frequency_cm-1": 1235, "optical_frequencies_at_gamma_cm-1": [138, 142, 142, 143, 160, 160, 167, 171, 196, 259, 278, 278, 303, 341, 350, 350, 388, 388, 389, 453, 539, 539, 539, 548, 548, 562, 562, 589, 589, 605, 608, 608, 611, 611, 664, 694, 712, 712, 723, 726, 726, 736, 736, 761, 786, 915, 923, 943, 965, 965, 973, 978, 994, 994, 994, 1219, 1235], "frequencies_at_zone_boundary_cm-1": {"X": [104, 104, 111, 111, 144, 144, 151, 151, 167, 167, 184, 184, 276, 276, 301, 301, 342, 342, 365, 365, 406, 406, 462, 462, 528, 528, 552, 552, 573, 573, 579, 579, 602, 602, 603, 603, 646, 646, 662, 662, 725, 725, 732, 732, 734, 734, 796, 796, 917, 917, 955, 955, 973, 973, 984, 984, 995, 995, 1228, 1228], "M": [120, 120, 133, 133, 141, 141, 151, 151, 163, 163, 175, 175, 296, 296, 304, 304, 348, 348, 405, 405, 418, 418, 427, 427, 543, 543, 558, 558, 559, 559, 574, 574, 593, 593, 596, 596, 596, 596, 650, 650, 733, 733, 734, 734, 761, 761, 811, 811, 915, 915, 953, 953, 983, 983, 984, 984, 989, 989, 1226, 1226], "Z": [134, 134, 140, 149, 149, 154, 156, 167, 185, 186, 186, 199, 276, 276, 354, 354, 364, 374, 390, 390, 415, 415, 449, 516, 516, 540, 542, 542, 576, 594, 594, 603, 606, 613, 617, 653, 667, 667, 686, 694, 741, 741, 742, 753, 753, 754, 754, 759, 843, 846, 952, 976, 996, 996, 1017, 1017, 1053, 1063, 1186, 1186], "R": [136, 136, 148, 148, 148, 148, 155, 155, 182, 182, 192, 192, 324, 324, 326, 326, 371, 371, 404, 404, 464, 464, 470, 470, 482, 482, 561, 561, 577, 577, 591, 591, 606, 606, 610, 610, 648, 648, 695, 695, 731, 731, 746, 746, 749, 749, 815, 815, 824, 824, 962, 962, 1002, 1002, 1010, 1010, 1060, 1060, 1184, 1184], "A": [137, 137, 150, 150, 153, 153, 155, 155, 182, 182, 189, 189, 294, 294, 382, 382, 404, 404, 423, 423, 432, 432, 479, 479, 495, 495, 553, 553, 582, 582, 585, 585, 596, 596, 598, 598, 613, 613, 653, 653, 745, 745, 748, 748, 798, 798, 804, 804, 824, 824, 959, 959, 1006, 1006, 1007, 1007, 1059, 1059, 1184, 1184]}, "dispersion_cm-1": {"(ζ, 0, 0)": {"ζ = 0": [0, 0, 0, 138, 142, 142, 143, 160, 160, 167, 171, 196, 259, 278, 278, 303, 341, 350, 350, 388, 388, 389, 453, 539, 539, 539, 548, 548, 562, 562, 589, 589, 605, 608, 608, 611, 611, 664, 694, 712, 712, 723, 726, 726, 736, 736, 761, 786, 915, 923, 943, 965, 965, 973, 978, 994, 994, 994, 1219, 1235], "ζ = 1/4*": [56, 65, 104, 133, 134, 143, 144, 161, 165, 166, 173, 193, 262, 282, 297, 303, 333, 336, 356, 365, 397, 403, 481, 492, 522, 540, 543, 557, 564, 568, 584, 586, 595, 603, 609, 617, 628, 659, 668, 688, 718, 724, 728, 732, 736, 738, 776, 795, 915, 921, 947, 962, 968, 973, 979, 989, 994, 996, 1222, 1233], "ζ = 1/2": [104, 104, 111, 111, 144, 144, 151, 151, 167, 167, 184, 184, 276, 276, 301, 301, 342, 342, 365, 365, 406, 406, 462, 462, 528, 528, 552, 552, 573, 573, 579, 579, 602, 602, 603, 603, 646, 646, 662, 662, 725, 725, 732, 732, 734, 734, 796, 796, 917, 917, 955, 955, 973, 973, 984, 984, 995, 995, 1228, 1228]}, "(ζ, ζ, 0)": {"ζ = 0": [0, 0, 0, 138, 142, 142, 143, 160, 160, 167, 171, 196, 259, 278, 278, 303, 341, 350, 350, 388, 388, 389, 453, 539, 539, 539, 548, 548, 562, 562, 589, 589, 605, 608, 608, 611, 611, 664, 694, 712, 712, 723, 726, 726, 736, 736, 761, 786, 915, 923, 943, 965, 965, 973, 978, 994, 994, 994, 1219, 1235], "ζ = 1/4*": [77, 101, 120, 132, 137, 138, 144, 160, 161, 170, 174, 189, 266, 298, 300, 320, 323, 334, 350, 371, 406, 414, 473, 474, 513, 540, 546, 560, 571, 575, 578, 585, 588, 601, 607, 607, 635, 642, 653, 657, 728, 729, 732, 734, 736, 752, 786, 802, 915, 919, 949, 959, 973, 976, 979, 990, 991, 995, 1223, 1231], "ζ = 1/2": [120, 120, 133, 133, 141, 141, 151, 151, 163, 163, 175, 175, 296, 296, 304, 304, 348, 348, 405, 405, 418, 418, 427, 427, 543, 543, 558, 558, 559, 559, 574, 574, 593, 593, 596, 596, 596, 596, 650, 650, 733, 733, 734, 734, 761, 761, 811, 811, 915, 915, 953, 953, 983, 983, 984, 984, 989, 989, 1226, 1226]}, "(0, 0, ζ)": {"ζ = 0": [0, 0, 0, 138, 142, 142, 143, 160, 160, 167, 171, 196, 259, 278, 278, 303, 341, 350, 350, 388, 388, 389, 453, 539, 539, 539, 548, 548, 562, 562, 589, 589, 605, 608, 608, 611, 611, 664, 694, 712, 712, 723, 726, 726, 736, 736, 761, 786, 915, 923, 943, 965, 965, 973, 978, 994, 994, 994, 1219, 1235], "ζ = 1/4*": [97, 97, 138, 139, 142, 142, 149, 167, 170, 170, 178, 196, 271, 271, 316, 348, 348, 358, 396, 396, 435, 457, 480, 482, 482, 523, 523, 540, 543, 543, 596, 596, 605, 612, 614, 652, 652, 658, 694, 714, 722, 722, 740, 740, 747, 747, 760, 776, 878, 879, 948, 974, 982, 982, 1006, 1006, 1018, 1030, 1206, 1214], "ζ = 1/2": [134, 134, 140, 149, 149, 154, 156, 167, 185, 186, 186, 199, 276, 276, 354, 354, 364, 374, 390, 390, 415, 415, 449, 516, 516, 540, 542, 542, 576, 594, 594, 603, 606, 613, 617, 653, 667, 667, 686, 694, 741, 741, 742, 753, 753, 754, 754, 759, 843, 846, 952, 976, 996, 996, 1017, 1017, 1053, 1063, 1186, 1186]}}, "density_of_states": {"bin_width_cm-1": 100, "percent_of_modes": [1, 19, 2, 10, 8, 13, 12, 12, 4, 9, 5, 1, 2]}, "mean_frequency_cm-1": 567, "mean_frequency_by_element_cm-1": {"Y": 160, "B": 668}, "debye_temperature_of_the_mean_frequency_K": 1087, "widest_gap_cm-1": 121, "branch_groups": [{"branches": 12, "range_cm-1": [0, 199], "kinetic_energy_percent": {"Y": 96}}, {"branches": 38, "range_cm-1": [259, 923], "kinetic_energy_percent": {"B": 99}}, {"branches": 8, "range_cm-1": [943, 1063], "kinetic_energy_percent": {"B": 100}}, {"branches": 2, "range_cm-1": [1184, 1235], "kinetic_energy_percent": {"B": 100}}], "zero_point_energy_meV_per_atom": 105.4, "vibrational_free_energy_meV_per_atom": {"50 K": 105, "100 K": 105, "200 K": 100, "298 K": 91, "600 K": 33, "1000 K": -92}, "vibrational_entropy_J_per_K_mol_atoms": {"50 K": 0.4, "100 K": 2.3, "200 K": 6.9, "298 K": 11.7, "600 K": 24.2, "1000 K": 35.5}, "isochoric_heat_capacity_J_per_K_mol_atoms": {"50 K": 1.3, "100 K": 4.2, "200 K": 9.7, "298 K": 14.3, "600 K": 20.9, "1000 K": 23.3}, "isochoric_specific_heat_at_298_K_J_per_g_K": 0.539, "mean_on_site_force_constant_N_per_m": {"Y": 145, "B": 322}, "rms_displacement_along_one_axis_at_298_K_Å": {"Y": 0.062, "B": 0.062}, "rms_displacement_along_one_axis_at_0_K_Å": {"Y": 0.035, "B": 0.053}, "rms_displacement_by_axis_at_298_K_Å": {"Y": {"c": 0.066, "perpendicular to c": 0.06}, "B": {"c": 0.065, "perpendicular to c": 0.06}}}, "ground_state": {"method": "r²SCAN", "program": "dft", "energy_above_hull_meV_per_atom": 0, "magnetic_order": "none"}, "notes_on_the_results": {"notes": ["The zone's boundary is listed only where a wave doubles the cell. The softest mode there has 84% of its kinetic energy on Y and 16% on B, and moves the atoms mostly along c. Y moves furthest."]}, "run_times": {"this_property": ["r²SCAN single point (20 atoms, 192 k-points): 6 s on 4 vCPUs (AMD EPYC).", "r²SCAN single point, 44 runs: from 8 s (20 atoms, 192 k-points) to 48 s (40 atoms, 96 k-points) on 16 vCPUs, summing to 18 min.", "phonopy, phonon spectrum and thermal properties from given force constants (20 atoms): 2 s on 4 vCPUs (AMD EPYC).", "phonopy, phonon density of states from given force constants (20 atoms): 2 s on 4 vCPUs (AMD EPYC).", "phonopy, phonon dispersion from given force constants (20 atoms): 2 s on 4 vCPUs (AMD EPYC).", "Together these used 4.7 vCPU-hours."]}}